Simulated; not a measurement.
{"formula": "Sr5InS6", "space_group": "C2/m", "property": "electric field gradients and quadrupole couplings", "method": {"name": "r²SCAN+rVV10", "program": "dft", "known_error": "In our tests on 74 crystals, none a known magnet or with a U, 83 quadrupole couplings lay typically 10% from the measured ones, but small ones can be far off, and in four salts with nearly degenerate d orbitals Fe's Mössbauer splittings were mostly 1.6 to 3 times too large."}, "notes": ["The gradients are for atoms at rest. Vzz is the tensor's principal value of largest size. A coupling is the size of eQVzz/h, for the isotope's tabulated quadrupole moment Q (Stone, IAEA, INDC(NDS)-0833, 2021). A site's number counts its element's sites in the structure's order.", "Spin–orbit coupling is left out, which can move the gradients at and beside In. In our tests it moved some heavy elements' by next to nothing, and Bi's in Bi₂Se₃ by over half.", "The gradients are those of the magnetic state, whose order, uneven filling of the orbitals or slight distortion can give a site a gradient or an asymmetry that the structure's symmetry forbids. Where it makes a site's atoms differ, the largest is given. An NQR line leaves out the hyperfine field of that order, which would split it.", "The remaining notes are on the crystal's structure and ground state.", "r²SCAN+rVV10 can choose the wrong magnetic order, or give one to a crystal that really has none."], "caution": "The crystal's structure or ground state is in some doubt; see the notes after the results.", "structure": {"cell": {"a": 7.312, "b": 12.66, "c": 7.31, "beta": 109.43}, "sites": [["Sr", "2a", 0, 0, 0], ["Sr", "4g", 0, 0.3345, 0], ["Sr", "4h", 0, 0.167, 0.5], ["In", "2d", 0, 0.5, 0.5], ["S", "4i", 0.2537, 0, 0.7462], ["S", "8j", 0.2468, 0.336, 0.7476]], "relaxed_in": "r²SCAN+rVV10", "starting_structure": "a calculated one from the Alexandria database"}, "values": {"sites": {"Sr1": {"Vzz_1e21_V_per_m2": 2.05, "asymmetry": 0.34, "isotope": "87Sr", "quadrupole_coupling_size_MHz": 15.1, "highest_NQR_line_MHz": 2.5}, "Sr2": {"Vzz_1e21_V_per_m2": -1.04, "asymmetry": 0.27, "isotope": "87Sr", "quadrupole_coupling_size_MHz": 7.67, "highest_NQR_line_MHz": 1.27}, "Sr3": {"Vzz_1e21_V_per_m2": 0.29, "asymmetry": 0.07, "isotope": "87Sr", "quadrupole_coupling_size_MHz": 2.16, "highest_NQR_line_MHz": 0.361}, "In": {"Vzz_1e21_V_per_m2": -0.136, "asymmetry": 0.41, "Vzz_axis": "towards a neighbouring S", "isotope": "115In", "quadrupole_coupling_size_MHz": 2.53, "highest_NQR_line_MHz": 0.416}, "S1": {"Vzz_1e21_V_per_m2": 4.48, "asymmetry": 0.05, "isotope": "33S", "quadrupole_coupling_size_MHz": 7.52, "highest_NQR_line_MHz": 3.76}, "S2": {"Vzz_1e21_V_per_m2": 4.53, "asymmetry": 0.02, "isotope": "33S", "quadrupole_coupling_size_MHz": 7.6, "highest_NQR_line_MHz": 3.8}}}, "ground_state": {"method": "r²SCAN+rVV10", "program": "dft", "energy_above_hull_meV_per_atom": 82, "magnetic_order": "antiferromagnetic"}, "notes_on_the_results": {"notes": ["By Löwdin's projections, In's p orbital along the axis of Vzz holds 0.42 electrons, and the two across it 0.42 each on average. These counts move charge from anions to cations, so they compare only between sites with like neighbours, and to about 0.03 electron. In our tests an imbalance of under 0.2 electron followed the gradient poorly.", "The remaining notes are on the crystal's structure and ground state.", "In r²SCAN+rVV10, a gap as narrow as this crystal's is often half the real one, or less."]}, "run_times": {"this_property": ["r²SCAN+rVV10 single point with electric field gradients (24 atoms, 144 k-points, spin-polarised): 53 s on 16 vCPUs (AMD EPYC).", "r²SCAN+rVV10 single point (24 atoms, 144 k-points, spin-polarised): 71 s on 16 vCPUs (AMD EPYC).", "Together these used 33 vCPU-minutes."]}}